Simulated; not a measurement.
{"molecule": "IrH", "what": "How iridium monohydride ionises, takes up an electron and breaks into ions, in the gas", "formula": "HIr", "about": "Each species is calculated as one molecule in vacuum, in its lowest form found. Molecules are chosen to fill series, and some have never been made.", "series": ["The ions of MH, in the gas", "The ions of IrX, in the gas", "The ions of IrOₙH, in the gas", "The ions of IrHₙ, in the gas", "The ions of IrHFₙ, in the gas", "The ions of IrHClₙ, in the gas", "The ions of IrH(CO)ₙ, in the gas", "The ions of IrH(PF3)ₙ, in the gas", "Ions by the loss of H from MH, in the gas", "Ions by the loss of X from IrX, in the gas", "Ions by the loss of H from IrOₙH, in the gas", "Ions by the loss of H from IrHₙ, in the gas", "Ions by the loss of H from IrHFₙ, in the gas", "Ions by the loss of H from IrHClₙ, in the gas", "Ions by the loss of H from IrH(CO)ₙ, in the gas", "Ions by the loss of H from IrH(PF3)ₙ, in the gas"], "method": {"program": "PySCF 2.15.1, with density fitting. Our own code converges most of its orbitals, by direct minimisation, moves the atoms, and does some of its sums in a faster order.", "structures": "Relaxed in ωB97X-D3(BJ) and def2-TZVP (def2-SVP on C and H past 12 atoms), with core potentials beyond Kr, and with diffuse s and p functions for an anion. Differences of its forces gave the harmonic vibrations. Hirshfeld's charges and spins rest on spherical, spin-restricted Hartree–Fock atoms in their ground configurations, with fractional fillings.", "search": "A neutral's shapes, conformers and spins were searched with the learned potential OrbMol-v2, and then with DFT. Each ion was relaxed in its likely spins, first in def2-SVP, from the neutral's structure, from forms that the potential proposed and, with up to 8 atoms, from stretched and bent ones. It's the lowest form that any start reached, even if its bonds changed. Other isomers weren't searched for, and may lie lower.", "energies": "Differences of single points on those structures, with all electrons and scalar relativity (X2C), in x2c-TZVPPall with diffuse s, p and d functions (on H, x2c-TZVPall with a diffuse s). Each electronic state is the lowest found in ωB97X-D3(BJ), and the other methods start from it. Open shells are unrestricted, and so is a singlet where that was found to lower it. The main method is ωB97M-V, whose VV10 term is added after convergence, and B2GP-PLYP is a double hybrid. Each species has the spin that is lowest in ωB97M-V, unless all three other functionals put another lower. PBE0, and r²SCAN more so, tend to spread a hole or an extra electron too widely, which makes such ions too stable. An anion counts only if it holds its electron, in ωB97M-V and at its own structure, since the energy of one that doesn't depends on the basis.", "CCSD(T)": "On BHandHLYP's determinant of the same state, in x2c-QZVPPall with diffuse s to f functions (on H, x2c-TZVPPall with diffuse s and p). The empty orbitals are cut to the natural ones with fillings over about 10⁻⁴, and MP2 adds the rest. The valence is correlated, with the outer core of groups 1 to 12 and the filled d shell of groups 13 and 14. It isn't extrapolated to a complete basis.", "shared_terms": "Every method's value includes the same spin–orbit shift, from two-component X2C with Boettger's screening, in a split-valence basis, with 30% exact and 70% non-collinear Slater exchange, whose spin part is scaled where a transition metal's spin would otherwise change. In tests that scaling itself lowered a state by up to 0.14 eV (2% of an ionisation energy), and which states had it isn't recorded. The shift can also miss much of a degenerate level's lowering, which matters most in small radicals of heavy metals. Adiabatic values and thresholds are for 0 K, with the same unscaled zero-point energies. Vertical ones have none. An affinity is positive where the anion lies below the neutral."}, "checks_against_measurements": ["On 24 measured vertical ionisation energies of transition metals' compounds (d⁰ and d¹⁰ halides and oxides, metallocenes and two carbonyls), ωB97M-V is off by a mean of 0.22 eV (2.3%), which passes the limit of 5% that was set beforehand, as do its trends. It had no case like this one, so this counts as unchecked.", "On 23 measured adiabatic ionisation energies of transition metals' compounds (small oxides, carbonyls, Cp compounds and three monofluorides), ωB97M-V is off by a mean of 0.22 eV (2.9%), which passes the limit of 5% that was set beforehand, as do its trends. It had no case like this one, so this counts as unchecked.", "On 36 measured adiabatic electron affinities of transition metals' compounds (mostly oxides and carbonyls, with only two halides), ωB97M-V is off by a mean of 0.20 eV (9.8%), which passes the limit of 12% that was set beforehand, as do its trends. It had no case like this one, so this counts as unchecked.", "On 14 measured vertical detachment energies (two thirds of them of metal halides' closed-shell anions), ωB97M-V is off by a mean of 0.13 eV (2.7%), but that is too few to judge. It gave no value for 1 more. Its mean signed error is -2.0%, and its largest is 0.22 eV. Its differences between related molecules are 17% off, and 5 of the 5 that are clearly not zero have the right sign. The other methods' mean errors are PBE0-D3(BJ) 11.1% on 14, r²SCAN-D4 15.0% on 14, B2GP-PLYP-D3(BJ) 5.4% on 14, CCSD(T) 1.2% on 14.", "On 16 measured thresholds of dissociative ionisation (of halomethanes, three hydrides and three carbonyls), ωB97M-V is off by a mean of 0.25 eV (2.1%), which passes the limit of 3% that was set beforehand, as do its trends. It had no case like this one, so this counts as unchecked.", "Vertical affinities and the other thresholds have no check of their own."], "check_of_the_search": "120 of these molecules, of up to 25 atoms, were drawn at random and calculated again from other starts, with twice the search. Of 63 main-group ones, 59 kept their ionisation energies and adiabatic affinity within 0.05 eV (about 0.5% of an ionisation energy), and in 1 a value changed by over 0.2 eV or only one search found the ion. Of 57 with a transition metal, 54 kept their ionisation energies and adiabatic affinity within 0.05 eV (about 0.5% of an ionisation energy), and in none a value changed by over 0.2 eV or only one search found the ion.", "check_in_a_second_code": "Psi4 1.11 repeated ωB97M-V's single points for 56 small molecules drawn at random, from its own first guess and with no search for the electronic state. Of 99 adiabatic ionisation energies and affinities, 88 agree within 0.02 eV (about 0.2% of an ionisation energy, or 1% of an affinity), and 9 differ by over 0.1 eV. In 8 of those Psi4's total energies are the higher, as they would be if it stopped in a higher state. The median difference is 0.3 meV. ", "doubts": ["Some of these results are doubtful; see the notes after them."], "ionisation": {"vertical_ionisation_energy": {"eV": {"ωB97M-V": 8.81, "PBE0-D3(BJ)": 8.82, "r²SCAN-D4": 8.83, "B2GP-PLYP-D3(BJ)": 8.82, "CCSD(T)": 8.74}, "agreement": "They agree on its sign, and span 0.09 eV (1% of ωB97M-V's).", "of_which_eV": {"spin–orbit": 0.02}}, "adiabatic_ionisation_energy": {"eV": {"ωB97M-V": 8.81, "PBE0-D3(BJ)": 8.82, "r²SCAN-D4": 8.83, "B2GP-PLYP-D3(BJ)": 8.82, "CCSD(T)": 8.74}, "agreement": "They agree on its sign, and span 0.09 eV (1% of ωB97M-V's).", "of_which_eV": {"zero-point": 0.0, "spin–orbit": 0.02}}, "the_ion's_relaxation_from_the_neutral's_structure_in_ωB97M-V_eV": 0.0, "the_orbital_that_is_emptied_in_ωB97M-V": {"percent_on": {"Ir 5d": 100}, "rms_radius_Å": 1.1, "without_that_electron_it_is_a": "quartet"}}, "attachment": {"vertical_electron_affinity": {"eV": {"ωB97M-V": 1.13, "PBE0-D3(BJ)": 1.18, "r²SCAN-D4": 1.29, "B2GP-PLYP-D3(BJ)": 1.17, "CCSD(T)": 1.41}, "agreement": "They agree on its sign, and span 0.28 eV (25% of ωB97M-V's).", "of_which_eV": {"spin–orbit": -0.11}}, "adiabatic_electron_affinity": {"eV": {"ωB97M-V": 1.14, "PBE0-D3(BJ)": 1.19, "r²SCAN-D4": 1.3, "B2GP-PLYP-D3(BJ)": 1.18, "CCSD(T)": 1.42}, "agreement": "They agree on its sign, and span 0.28 eV (25% of ωB97M-V's).", "of_which_eV": {"zero-point": 0.0, "spin–orbit": -0.11}}, "anion's_vertical_detachment_energy": {"eV": {"ωB97M-V": 1.13, "PBE0-D3(BJ)": 1.18, "r²SCAN-D4": 1.3, "B2GP-PLYP-D3(BJ)": 1.17, "CCSD(T)": 1.41}, "agreement": "They agree on its sign, and span 0.28 eV (25% of ωB97M-V's).", "of_which_eV": {"spin–orbit": -0.11}}, "the_ion's_relaxation_from_the_neutral's_structure_in_ωB97M-V_eV": 0.0, "the_extra_electron's_orbital_in_the_relaxed_anion_in_ωB97M-V": {"percent_on": {"Ir 6s": 65, "Ir 5d": 29, "beyond the free atoms' filled and partly filled shells": 6}, "rms_radius_Å": 2.0, "without_that_electron_it_is_a": "triplet"}}, "breaking": {"a_threshold_is": "The least energy that an electron has to bring, for two parts at rest in their lowest forms. An ion can appear later than that, since no barrier or rate of breaking is calculated, and attachment happens only at the molecule's resonances, which aren't calculated either. A negative threshold means that the step gives out energy. To break a bond into neutrals or an ion pair, an electron usually has to excite the molecule first, which can take several eV more than the energy given. Only the breaks that are listed were calculated, and another, such as one within a ligand or the loss of H2 or HX, may need less.", "breaks": [{"parts": [{"species": "Ir", "name": "iridium atom", "spins": {"Ir": "quartet", "Ir⁺": "quintet", "Ir⁻": "triplet"}, "in_ωB97M-V_eV": {"adiabatic ionisation energy": 8.86, "adiabatic electron affinity": 1.39}}, {"species": "H", "name": "hydrogen atom", "spins": {"H": "doublet", "H⁺": "singlet", "H⁻": "singlet"}, "in_ωB97M-V_eV": {"adiabatic ionisation energy": 13.45, "adiabatic electron affinity": 0.76}}], "thresholds": [{"bond dissociation energy at 0 K": "IrH → Ir + H", "eV": {"ωB97M-V": 3.03, "PBE0-D3(BJ)": 2.96, "r²SCAN-D4": 3.13, "B2GP-PLYP-D3(BJ)": 2.95, "CCSD(T)": 3.06}, "agreement": "They agree on its sign, and span 0.18 eV (6% of ωB97M-V's).", "of_which_eV": {"zero-point": -0.14, "spin–orbit": -0.21}}, {"dissociative ionisation": "e⁻ + IrH → Ir⁺ + H + 2 e⁻", "eV": {"ωB97M-V": 11.89, "PBE0-D3(BJ)": 11.82, "r²SCAN-D4": 11.97, "B2GP-PLYP-D3(BJ)": 11.76, "CCSD(T)": 11.73}, "agreement": "They agree on its sign, and span 0.24 eV (2% of ωB97M-V's).", "of_which_eV": {"zero-point": -0.14, "spin–orbit": -0.15}, "dissociation_energy_of_IrH⁺_into_these_in_ωB97M-V_eV": 3.08}, {"dissociative ionisation": "e⁻ + IrH → Ir + H⁺ + 2 e⁻", "eV": {"ωB97M-V": 16.48, "PBE0-D3(BJ)": 16.6, "r²SCAN-D4": 16.73, "B2GP-PLYP-D3(BJ)": 16.53, "CCSD(T)": 16.66}, "agreement": "They agree on its sign, and span 0.25 eV (2% of ωB97M-V's).", "of_which_eV": {"zero-point": -0.14, "spin–orbit": -0.21}, "dissociation_energy_of_IrH⁺_into_these_in_ωB97M-V_eV": 7.67}, {"dissociative attachment": "e⁻ + IrH → Ir⁻ + H", "eV": {"ωB97M-V": 1.63, "PBE0-D3(BJ)": 1.55, "r²SCAN-D4": 1.54, "B2GP-PLYP-D3(BJ)": 1.45, "CCSD(T)": 1.4}, "agreement": "They agree on its sign, and span 0.23 eV (14% of ωB97M-V's).", "of_which_eV": {"zero-point": -0.14, "spin–orbit": 0.02}, "dissociation_energy_of_IrH⁻_into_these_in_ωB97M-V_eV": 2.77}, {"dissociative attachment": "e⁻ + IrH → Ir + H⁻", "eV": {"ωB97M-V": 2.27, "PBE0-D3(BJ)": 2.38, "r²SCAN-D4": 2.45, "B2GP-PLYP-D3(BJ)": 2.44, "CCSD(T)": 2.34}, "agreement": "They agree on its sign, and span 0.18 eV (8% of ωB97M-V's).", "of_which_eV": {"zero-point": -0.14, "spin–orbit": -0.21}, "dissociation_energy_of_IrH⁻_into_these_in_ωB97M-V_eV": 3.4}, {"ion pair": "e⁻ + IrH → Ir⁺ + H⁻ + e⁻", "eV": {"ωB97M-V": 11.13, "PBE0-D3(BJ)": 11.24, "r²SCAN-D4": 11.29, "B2GP-PLYP-D3(BJ)": 11.25, "CCSD(T)": 11.01}, "agreement": "They agree on its sign, and span 0.28 eV (3% of ωB97M-V's).", "of_which_eV": {"zero-point": -0.14, "spin–orbit": -0.15}}]}], "notes": ["In ωB97M-V the lowest dissociative ionisation here is e⁻ + IrH → Ir⁺ + H + 2 e⁻, at 11.89 eV. It's the lowest in the other methods too.", "In ωB97M-V the lowest dissociative attachment here is e⁻ + IrH → Ir⁻ + H, at 1.63 eV. It's the lowest in the other methods too."]}, "structures": [{"species": "IrH", "spin": "triplet", "⟨S²⟩_in_ωB97M-V": 2.0, "spins_relaxed": ["singlet", "triplet", "quintet"], "electronic_energies_of_other_low_spins_over_this_one_eV": {"singlet": {"ωB97M-V": 0.23, "PBE0-D3(BJ)": 0.25, "r²SCAN-D4": 0.23, "B2GP-PLYP-D3(BJ)": 0.26, "note": "This is a mixture of spins (⟨S²⟩ is 1.00 in ωB97M-V), so the pure singlet's gap may differ much. It's probably about twice as large."}}, "starts_relaxed": {"by the learned potential": 26, "by DFT": 9}, "in_ωB97X-D3(BJ)": {"parts": [{"part": "Ir", "count": 1, "Hirshfeld_charge_e": 0.06, "Hirshfeld_spin": 2.0}, {"part": "H", "count": 1, "distances_Å": {"Ir–H": 1.555}, "Hirshfeld_charge_e": -0.06, "Hirshfeld_spin": -0.01}], "zero_point_energy_eV": 0.143, "harmonic_wavenumbers_cm⁻¹": "2309", "atoms_Å": "Ir 0.000 0.000 0.000; H -0.993 -1.180 -0.193"}}, {"species": "IrH⁺", "spin": "quartet", "⟨S²⟩_in_ωB97M-V": 3.75, "spins_relaxed": ["doublet", "quartet"], "electronic_energies_of_other_low_spins_over_this_one_eV": {"doublet": {"ωB97M-V": 0.31, "PBE0-D3(BJ)": 0.44, "r²SCAN-D4": 0.45, "B2GP-PLYP-D3(BJ)": 0.44, "note": "This is a mixture of spins (⟨S²⟩ is 1.35 in ωB97M-V), so the pure doublet's gap may differ much."}}, "starts_relaxed": {"by DFT": 8}, "in_ωB97X-D3(BJ)": {"parts": [{"part": "Ir", "count": 1, "Hirshfeld_charge_e": 0.93, "Hirshfeld_spin": 2.96}, {"part": "H", "count": 1, "distances_Å": {"Ir–H": 1.557}, "Hirshfeld_charge_e": 0.07, "Hirshfeld_spin": 0.04}], "zero_point_energy_eV": 0.143, "harmonic_wavenumbers_cm⁻¹": "2312", "atoms_Å": "Ir 0.000 0.000 0.000; H -1.030 -1.161 -0.136"}}, {"species": "IrH⁻", "spin": "doublet", "⟨S²⟩_in_ωB97M-V": 0.78, "spins_relaxed": ["doublet", "quartet"], "starts_relaxed": {"by DFT": 8}, "in_ωB97X-D3(BJ)": {"parts": [{"part": "Ir", "count": 1, "Hirshfeld_charge_e": -0.86, "Hirshfeld_spin": 1.01}, {"part": "H", "count": 1, "distances_Å": {"Ir–H": 1.552}, "Hirshfeld_charge_e": -0.14, "Hirshfeld_spin": -0.01}], "zero_point_energy_eV": 0.14, "harmonic_wavenumbers_cm⁻¹": "2255", "atoms_Å": "Ir 0.000 0.000 0.000; H -0.969 -1.197 -0.190"}}], "notes_on_the_results": {"doubts": ["The spin–orbit shift, which is only rough for a transition metal's ions, is 0.21 eV for e⁻ + IrH → Ir + H⁻ (and over 0.1 eV for the anion's vertical detachment energy, the vertical electron affinity, the adiabatic electron affinity and 4 more thresholds).", "In the reference determinant of B2GP-PLYP-D3(BJ), IrH⁻ is a mixture of spins (⟨S²⟩ is 1.06, against 0.75 for a pure doublet), which makes B2GP-PLYP-D3(BJ) less sure.", "The methods disagree on the spin of Ir⁺: the triplet is lower in ωB97M-V, by up to 0.13 eV. The relaxed Ir⁺ is taken as the quintet in every method.", "In the reference determinant of B2GP-PLYP-D3(BJ), IrH⁻ at the neutral's structure is a mixture of spins (⟨S²⟩ is 1.06, against 0.75 for a pure doublet), which makes B2GP-PLYP-D3(BJ) less sure."]}, "run_times": ["search over shapes, conformers and spins, with the learned potential OrbMol-v2 (2 atoms): 12 s on 4 vCPUs (AMD EPYC).", "ωB97X-D3(BJ) relaxations of a neutral species, with its vibrations, and its single points in four functionals and with spin–orbit coupling, and its ions at that structure, its Hartree–Fock orbitals and its dipole in small fields, in PySCF, 3 runs (1 to 2 atoms): 6 to 247 s each on 4 vCPUs (AMD EPYC).", "CCSD(T) in a quadruple-zeta basis, in PySCF, 9 runs (1 to 2 atoms): 4 to 97 s each on 4 vCPUs (AMD EPYC, Intel Xeon).", "ωB97X-D3(BJ) relaxations of a cation, with its vibrations, and its single points in four functionals and with spin–orbit coupling, in PySCF, 3 runs (1 to 2 atoms): 4 to 143 s each on 4 vCPUs (AMD EPYC).", "ωB97X-D3(BJ) relaxations of an anion, with its vibrations, and its single points in four functionals and with spin–orbit coupling, in PySCF, 3 runs (1 to 2 atoms): 4 to 192 s each on 4 vCPUs (AMD EPYC, Intel Xeon)."]}